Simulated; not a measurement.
{"formula": "TbHoCl6", "space_group": "C2", "property": "effective masses", "method": {"name": "r²SCAN+rVV10 without spin–orbit coupling or phonons, as the bare bands' conductivity masses, averaged over each edge's carriers at 300 K", "program": "Our DFT code and BoltzTraP2 26.3.1", "known_error": "We have no test with 4f electrons in the core, and in our tests against HSE06 with spin–orbit coupling, r²SCAN's mean masses were 8% off for the electrons of 12 semiconductors and 13% off for the holes of nine, which were mostly too light."}, "notes": ["The layers lie in the ab plane.", "A carrier's mass is the harmonic mean over directions.", "The distance to the next band is the least at one k-point, among the states within 0.1 eV of the edge.", "Real 4f levels, which are left out, can lie within the gap, and then take the place of a band edge.", "Coordinates of k are in the reciprocal axes of the conventional cell.", "The remaining notes are on the crystal's structure and ground state.", "Tb and Ho are calculated as trivalent, with their 4f electrons held in the core, so those moments and levels are left out. Their PAW files are pslibrary's, regenerated with an added f projector that was set by agreement with VASP.", "The gap in r²SCAN+rVV10 is usually too narrow, but the 4f levels that are left out, above all Pr's and Tb's, can really lie inside a wide gap, and make the real one narrower still."], "structure": {"cell": {"a": 6.841, "b": 11.8, "c": 6.325, "beta": 110.97}, "sites": [["Tb", "2a", 0, 0, 0], ["Ho", "2a", 0, 0.6673, 0], ["Cl", "4c", 0.2198, 0.832, 0.2532], ["Cl", "4c", 0.2383, 0.6565, 0.7551], ["Cl", "4c", 0.2428, 0.0127, 0.7543]], "relaxed_in": "r²SCAN+rVV10", "starting_structure": "a calculated one from the Open Quantum Materials Database"}, "values": {"electron_mass_mₑ": 1.3, "electron_masses_by_direction_mₑ": {"along b": 1.1, "at 8° from [101]": 1.2, "at 13° from [10−1]": 2.0}, "electron_mass_within_layers_mₑ": 1.3, "electron_density_of_states_mass_mₑ": 1.8, "effective_density_of_conduction_states_at_300_K_per_cm3": 6.2e+19, "conduction_bottom_at": "zone-boundary point k = (0, 1, 0)", "distance_to_the_next_conduction_band_eV": 0.08, "hole_mass_mₑ": 1.9, "hole_masses_by_direction_mₑ": {"at 3° from the normal to the ab plane": 0.89, "at 3° from a": 4.5, "along b": 5.0}, "hole_mass_within_layers_mₑ": 4.7, "hole_density_of_states_mass_mₑ": 2.8, "effective_density_of_valence_states_at_300_K_per_cm3": 1.2e+20, "valence_top_at": "Γ", "distance_to_the_next_valence_band_eV": 0.2}, "ground_state": {"method": "r²SCAN+rVV10", "program": "our DFT code", "energy_above_hull_meV_per_atom": 31, "magnetic_order_without_4f_moments": "none"}, "run_times": {"this_property": ["Our DFT code, r²SCAN+rVV10 single point with band energies, 5 runs (8 atoms, 36 k-points): from 8 s (bands at 76 k-points) to 25 s (bands at 320 k-points) on 16 vCPUs, summing to 75 s.", "BoltzTraP2, band interpolation and Boltzmann transport (8 atoms, 8 bands, 593 irreducible k-points): 8 s on 4 vCPUs (AMD EPYC).", "Together these used 21 vCPU-minutes."]}}